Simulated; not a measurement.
{"formula": "Ba2MgMoO6", "space_group": "Fm-3m", "property": "point defect", "of": {"defect": "O vacancy"}, "method": {"name": "HSE06 supercell at one k-point, with the atoms held where r²SCAN left them after a search in PBEsol, and corrected for its size", "program": "VASP 6.6.1, with our DFT code for the band gap and the permittivities, and pydefect 0.10.1 for the correction", "known_error": "Seven anion vacancies' levels were 0.5 eV from measured ones on average."}, "notes": ["Charges from +2 to 0 were calculated, in a supercell of 60 atoms whose images lie 9.9 Å apart. There, at one mean-value k-point, away from Γ, VASP relaxed six defect structures with PBEsol, and then, with r²SCAN, the best at each charge that the defect held. A relaxation stops, often at its first step in the second functional, once it is predicted to gain under 4 meV more in the first or 8 meV in the second, and that gain is counted. One that runs out of steps may have up to 50 meV left. The size correction (after Kumagai and Oba) uses a static permittivity of 23.", "In such a compound of Mo, HSE06's gap may be too wide as well as too narrow, and the levels' depths err with it.", "The remaining notes are on the crystal's structure and ground state.", "The gap in r²SCAN is typically 20 to 30% too narrow, by our tests."], "caution": "Some of these results are doubtful; see the notes after them.", "structure": {"cell": {"a": 8.098}, "sites": [["Ba", "8c", 0.25, 0.25, 0.25], ["Mg", "4a", 0, 0, 0], ["Mo", "4b", 0.5, 0.5, 0.5], ["O", "24e", 0.2618, 0, 0]], "relaxed_in": "r²SCAN", "starting_structure": "a calculated one from the Materials Cloud three-dimensional crystals database, as copied in the data set Massive Atomic Diversity"}, "values": {"host_band_gap_eV": 3.46, "stable_charges": null, "transition_levels": [{"charges": "+2/+1", "above_valence_band_eV": null, "below_conduction_band_eV": null}, {"charges": "+1/0", "above_valence_band_eV": null, "below_conduction_band_eV": null}]}, "ground_state": {"method": "r²SCAN", "program": "our DFT code", "energy_above_hull_meV_per_atom": 0, "magnetic_order": "none"}, "notes_on_the_results": {"notes": ["VASP then ran HSE06 on two of the defect's structures and on the perfect cell, with the atoms held. Those are the states that were stable in r²SCAN or might become so, and the hybrid hasn't tested any other charge. The valence-band top is the perfect cell's highest level, moved by r²SCAN's step from its k-point to the true top, and the gap of 3.5 eV is HSE06's by our DFT code.", "As the Fermi level rises through the gap, the defect's charge seems to go from +2 to +1, then 0. (+2/+1) isn't settled: at a charge of +1, the study in r²SCAN, with self-interaction taken out, traps its electron, and the hybrid binds it less than that study does, and by under 0.6 eV if at all, on a structure from that study. (+1/0) isn't settled: at a charge of +1, the study in r²SCAN, with self-interaction taken out, traps its electron, and the hybrid binds it less than that study does, and by under 0.6 eV if at all, on a structure from that study. It isn't known whether the defect can turn negative.", "Counting from the valence-band top, the study from r²SCAN's energies, in the same gap, has (+2/+1) at 2.48 eV; (+1/0) not settled. That study's energy at a charge of +1 isn't plain r²SCAN's, whose self-interaction tends to spread a carrier. The trapped electron's energy is taken from its orbital, as calculated in the same structure without that carrier.", "At a charge of +2, its nearest Mo (at first 1.93 Å away) moves about 0.25 Å outwards, and its nearest Mg (at first 2.12 Å away) moves about 0.2 Å outwards.", "With self-interaction taken out, the study in r²SCAN traps an electron 0.98 eV from the conduction-band bottom, at a charge of +1. Methods can differ by half an eV or more on such a carrier, even on one structure.", "These further numbers aren't settled. A state at a charge of +1 isn't counted, since a carrier is bound less than in r²SCAN with its self-interaction taken out. If it is counted, then by HSE06's own states, at +2 and +1, (+2/+1) lies 0.55 eV below the conduction-band bottom."]}, "run_times": {"this_property": ["Our DFT code, r²SCAN single point (10 atoms, 4×4×4 k-mesh): 5 s on 4 vCPUs (AMD EPYC).", "Our DFT code, HSE06 single point (10 atoms, 4×4×4 k-mesh): 8 s on 16 vCPUs (AMD EPYC).", "Our DFT code, r²SCAN single point with band energies (10 atoms, 5×5×5 k-mesh, bands at 4 k-points): 6 s on 4 vCPUs (Intel Xeon).", "Our DFT code, r²SCAN DFPT Γ-point phonons, permittivity and Born charges with their ground state (10 atoms, 5×5×5 k-mesh, further k-points of its own for the field's response): 22 s on 16 vCPUs (Intel Xeon).", "pydefect, finite-size charge corrections, 9 runs: 2 to 5 s each on 4 vCPUs, summing to 31 s.", "Its runs, timed or not, include those on the perfect crystal, and the semilocal search for the defect's structures."]}}